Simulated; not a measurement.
{"formula": "Ba3Ir4Ge4", "space_group": "I-43m", "property": "optical response and colour of a metal", "method": {"name": "r²SCAN", "program": "dft", "known_error": "In our tests on 21 metals, its reflectance near 633 nm missed the measured one by 4 percentage points in the median, but by 19 to 28 in copper, TiN and AuAl₂, and in an earlier test by 38 in VN."}, "notes": ["The spectrum is that of independent particles, without local fields or spin–orbit coupling. The free electrons' damping isn't calculated, but taken as 0.1 eV. The transitions between bands are smeared by 0.1 eV, and their lifetimes, which would smooth peaks and dips, are left out.", "A reflectance is a flat surface's at normal incidence, and the colour is that of its mirror reflection in daylight. They and ε are means over polarisations. The film is free-standing and has that mean ε, and the sunlight is AM1.5G. The sphere is far smaller than the wavelength, and a value for a range is a mean over photon energy. The dip is the lowest clear local minimum from 390 to 750 nm, and its place is only rough.", "The lowest plasmon is taken as the first energy at which ε₁ rises through zero with an ε₂ under 2, or under 5 if that zero is sharp. The strongest peak of energy loss can lie far higher. Over 8 eV ε₁ often grazes zero, so the plasmon can be many eV wide, and another zero could have counted. Its energy hasn't been tested against measurement."], "values": {"unscreened_plasma_energy_of_free_electrons_eV": 2.74, "lowest_plasmon_eV": 12.59, "interband_onset_eV": null, "reflectance_percent": {"450 nm": 41, "550 nm": 44, "633 nm": 43, "650 nm": 43}, "permittivity_at_633_nm": {"ε1": 5.6, "ε2": 14}, "dip_in_reflectance": {"wavelength_nm": 500, "reflectance_percent": 37}, "interband_ε2": {"0.5 eV": 40, "0.75 eV": 21, "1 eV": 9.9, "1.25 eV": 19, "1.5 eV": 17, "2 eV": 14, "3 eV": 12, "5 eV": 7.0}, "colour_CIELAB": {"L*": 71, "a*": 1, "b*": 3, "C*": 3}, "sunlight_absorbed_by_an_opaque_piece_percent": 54, "daylight_through_a_10_nm_film_percent": 32, "absorption_of_a_small_sphere_in_water_um2_per_um3": {"400 to 700 nm": 14, "700 to 1350 nm": 6.6}, "mean_interband_ε2_from_800_to_2500_nm": 19}, "structure": {"cell": {"a": 7.864}, "sites": [["Ba", "6b", 0, 0.5, 0.5], ["Ir", "8c", 0.1296, 0.1296, 0.1296], ["Ge", "8c", 0.3122, 0.3122, 0.3122]], "relaxed_in": "r²SCAN", "starting_structure": "a calculated one, made by putting other elements into a structure from the Materials Project or the Crystallography Open Database and relaxing it with the learned potential PET-OMat"}, "ground_state": {"method": "r²SCAN", "program": "dft", "energy_above_hull_meV_per_atom": 80, "magnetic_order": "none"}, "notes_on_the_results": {"notes": ["The mean ε₁ first rises through zero at 0.98 eV, but with an ε₂ of 11 that is too damped to count as a plasmon. The lowest zero that is sharp, or has little loss, is the plasmon at 12.59 eV.", "Up to 8 eV, the mean ε₂ of the transitions between bands has local peaks of 21 at 1.4 eV and 7.5 at 6.2 eV. It is already over 1 at 0.3 eV, the lowest energy that is looked at, so no onset is given. A clear window, in which it stays under 1 just above the plasmon, is looked for only where the plasmon lies under 5 eV.", "Between 0.5 and 5 eV, a small sphere of it in water absorbs with its most prominent peak at 1.00 eV, where its cross-section for each volume is 8.5 μm² per μm³ and ε is 1.0 + 11i. By 5 eV that cross-section has risen further, to 55. The sphere's plasmon needs ε₁ near −3.5 and a small ε₂."]}, "run_times": {"this_property": ["r²SCAN single point with independent-particle optics (11 atoms, 7×7×7 k-mesh, 182 bands, k·p interpolation between the k-points): 2.2 min on 4 vCPUs (Intel Xeon)."]}}